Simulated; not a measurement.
{"material": "amorphous SiO₂/largely crystalline HfO₂ with an oxide layer of 50% Hg and 50% Ta", "family": "dipole layers between amorphous silica and largely crystalline hafnia", "design": {"dopant": "Hg", "codopant": "Ta", "share": 50}, "added_cations_1e14_per_cm2": {"Hg": 3.63, "Ta": 3.63}, "method": "Learned potentials made this structure. NEP89 quenched the two films, and PET-MAD relaxed them, and then, with every mass set to 25 u, melted the middle of the stack at 5000 K, held it at 3200 K for 4.5 ps, cooled it to 1400 K in 9 ps and then to 100 K, and relaxed it. r²SCAN at 500 eV (PAW, Γ point, dipole correction) then relaxed it for up to 12 steps, towards 0.12 eV/Å. Atoms tagged 0 stayed where the potentials put them, and those tagged 2 moved as one body. The undoped stacks' and crystalline oxides' values were calculated beforehand in the DFT code, with the same PAW files. A threshold shift is the vacuum step of a blank, which is the same stack with a layer of HfO₂, less this stack's.", "check_against_measurements": "This method missed its check: for six elements, differences between mean shifts were 0.32 V off, where 0.25 was allowed and predicting no change gives 0.44. That supports a large change's direction, and not its size. The other quantities are unchecked. No measured shift was compared for Hg.", "limits": "There is no silicon channel, gate metal or fixed charge, and the layer was put at the interface by hand. The potentials have no explicit long-range electrostatics. PET-MAD's energies favour large dipoles more than r²SCAN's do, so it probably exaggerates differences between layers. The slab's free faces can set its gap. The melt's height is fixed by an assumed volume for each oxide, which the added thickness mostly repeats.", "note": "This is one small glass. Its step scatters from glass to glass by 0.6 to 1.2 V, depending on the layer, so only the mean of many is a prediction. A state's shares are as the DFT code divides it among the atoms, and another division would give other shares.", "zero_of_the_shifts": "The blank only adds HfO₂ to HfO₂, which should shift nothing, yet its vacuum step lies 0.26 ± 0.05 V from that of the stack with no layer, for an unknown cause. So the zero of these shifts is unsure by about that much, and those from the blank were mostly more negative than the measured ones.", "r2SCAN": {"vacuum_step_hafnia_less_silica_eV": -2.095, "slab_gap_eV": 1.094, "highest_filled_state_shares": {"Si": 0.03, "O": 0.86, "Hf": 0.0, "Ta": 0.0, "Hg": 0.11}, "lowest_empty_state_shares": {"Si": 0.03, "O": 0.43, "Hf": 0.0, "Ta": 0.01, "Hg": 0.54}, "threshold_shift_V": 0.401, "largest_force_left_eV_per_angstrom": 0.085, "dopants": {"Hg": {"effective_coordination_number": 2.97, "oxygen_bond_angstrom": 2.168, "share_of_its_oxygens_on_Si": 0.83, "share_of_its_oxygens_on_Hf": 0.25}, "Ta": {"effective_coordination_number": 4.84, "oxygen_bond_angstrom": 1.929, "share_of_its_oxygens_on_Si": 0.5, "share_of_its_oxygens_on_Hf": 0.4}}, "Si_O_Si_bridges": 40, "oxygens_on_one_Si": 16, "O_O_bonds": 0}, "structure_from_the_learned_potentials": {"cell_angstrom": [10.5, 10.5, 30.0], "elements": "Si O O O O O Si O O O O O Si Si O Si O O O Si O O O Si O Si Si Si O O Si Si O Si Si Si O O O Si Si O Si O O Si O O O O O Si O Si O O O O Si O Si O Si O O O O O O O O O O O O O O O Hf Hf O O O O O Hf Hf Hf Hf O O O O O O O Hf O Hf Hf O Hf O Hf Hf O O O O O Hf O O O O O O Hf O O O Hf O O Hf Hf O Hf O O Hf O Hf Hf O Hf O O O O O O Hf Hf O Ta O O O O O O Ta O O Ta O Hg Ta Hg O O O Hg O Hg", "tags": "1101111100111111100001001000011101100010000010000010101010100010111001111112221212212121112122112122222122211121121221121211111222122122111222111111111111111111111111", "positions_angstrom": [[0.491, 2.918, 11.338], [3.781, 5.188, 15.413], [5.498, 1.942, 8.023], [5.538, 10.163, 14.822], [6.863, 3.379, 14.84], [3.647, 7.954, 10.169], [2.531, 6.9, 9.642], [0.287, 2.254, 12.832], [8.62, 5.064, 6.923], [3.021, 6.167, 8.23], [2.083, 3.075, 11.123], [8.581, 4.255, 12.983], [5.037, 8.429, 10.868], [7.25, 4.622, 13.887], [3.046, 6.394, 13.177], [8.833, 5.37, 16.037], [9.105, 6.697, 12.109], [2.45, 4.68, 6.02], [6.457, 4.384, 8.252], [3.416, 8.642, 6.484], [3.221, 0.674, 7.663], [8.134, 5.846, 9.51], [1.993, 8.897, 7.28], [6.089, 3.212, 7.201], [7.834, 5.855, 14.836], [8.752, 9.887, 7.545], [2.376, 6.126, 6.715], [6.188, 8.374, 8.035], [5.011, 3.895, 6.197], [3.875, 1.491, 10.12], [3.434, 6.623, 14.737], [3.114, 1.847, 11.524], [9.232, 0.253, 6.246], [9.688, 5.191, 12.291], [1.684, 6.43, 12.353], [0.744, 7.982, 7.807], [3.233, 3.182, 8.016], [9.786, 8.64, 7.718], [1.12, 7.649, 9.33], [7.53, 5.58, 8.039], [8.826, 3.444, 6.824], [0.48, 1.343, 7.863], [0.002, 1.269, 6.304], [3.533, 9.895, 5.454], [2.138, 5.929, 10.869], [3.462, 3.5, 6.416], [7.404, 2.807, 6.353], [4.726, 8.61, 7.418], [8.807, 0.345, 8.865], [3.287, 2.171, 5.51], [2.034, 7.132, 15.439], [3.953, 1.818, 8.565], [7.878, 5.269, 17.354], [2.821, 0.724, 6.057], [4.962, 9.675, 11.973], [9.991, 2.781, 5.897], [4.172, 2.282, 12.64], [9.069, 2.975, 8.366], [0.552, 7.574, 15.913], [6.768, 6.92, 7.617], [9.789, 1.638, 8.924], [0.836, 6.633, 6.877], [0.856, 0.688, 13.011], [7.237, 9.408, 7.371], [2.134, 0.615, 11.982], [10.366, 1.79, 10.38], [0.628, 5.371, 13.093], [3.229, 7.18, 5.803], [1.272, 0.677, 5.543], [10.187, 4.285, 11.036], [6.039, 4.938, 12.891], [6.074, 8.656, 9.629], [9.022, 5.425, 20.902], [9.254, 10.46, 18.864], [9.233, 1.856, 20.793], [10.23, 5.37, 24.497], [2.173, 5.376, 24.536], [7.741, 3.628, 22.728], [2.892, 1.859, 18.78], [1.025, 0.12, 24.117], [9.459, 1.89, 17.232], [10.267, 3.62, 22.54], [2.174, 8.87, 24.536], [6.48, 9.322, 17.65], [4.974, 5.382, 24.478], [0.153, 0.092, 20.341], [3.605, 8.875, 23.002], [0.212, 3.439, 20.43], [2.444, 5.354, 19.197], [3.838, 8.871, 20.979], [4.976, 1.881, 24.48], [1.142, 8.825, 20.25], [10.267, 7.122, 22.54], [5.016, 7.127, 22.519], [1.096, 5.328, 20.693], [6.265, 5.708, 20.009], [8.858, 5.378, 23.024], [10.123, 6.302, 16.313], [8.857, 1.878, 23.024], [1.025, 7.123, 24.118], [7.743, 7.13, 22.728], [6.266, 0.13, 24.112], [4.975, 8.879, 24.476], [4.943, 10.424, 16.809], [1.026, 3.622, 24.119], [2.487, 0.122, 22.718], [5.015, 3.625, 22.523], [4.234, 1.909, 20.664], [0.902, 7.835, 12.368], [3.814, 5.388, 20.889], [6.267, 3.629, 24.111], [6.929, 3.398, 19.531], [3.746, 1.599, 17.046], [7.415, 5.38, 24.541], [1.519, 3.551, 18.77], [2.489, 3.625, 22.721], [10.23, 8.878, 24.496], [7.788, 9.068, 19.085], [6.915, 0.528, 19.779], [2.177, 1.871, 24.536], [1.339, 1.773, 20.628], [6.267, 7.13, 24.108], [3.484, 9.145, 16.803], [7.678, 8.731, 13.305], [2.282, 8.788, 18.338], [4.879, 7.211, 20.403], [1.477, 0.299, 18.557], [3.606, 1.874, 23.004], [7.418, 1.881, 24.546], [7.739, 0.131, 22.73], [5.156, 3.789, 20.347], [7.415, 8.881, 24.542], [3.605, 5.377, 23.004], [5.172, 10.437, 20.464], [2.486, 7.125, 22.717], [8.857, 8.88, 23.022], [6.308, 8.618, 20.38], [1.157, 6.841, 18.674], [8.691, 7.123, 19.048], [5.014, 0.128, 22.523], [10.235, 1.872, 24.492], [10.265, 0.118, 22.537], [10.399, 7.168, 20.332], [8.206, 1.829, 18.855], [8.589, 0.92, 14.704], [8.12, 2.207, 15.795], [9.161, 8.881, 20.917], [9.295, 3.758, 18.996], [9.402, 3.887, 15.637], [10.166, 10.153, 12.52], [5.64, 7.402, 11.946], [3.648, 7.12, 18.856], [7.99, 5.192, 19.253], [1.391, 0.464, 14.496], [0.686, 8.733, 17.018], [5.776, 8.837, 13.536], [6.91, 1.611, 17.161], [6.841, 5.565, 11.057], [9.598, 8.418, 12.978], [1.176, 3.48, 15.032], [10.13, 8.24, 14.72], [4.014, 10.433, 18.909], [3.974, 3.844, 18.826], [3.949, 3.682, 14.05], [4.717, 7.629, 14.601], [0.434, 0.566, 16.35]]}, "structure_after_r2SCAN": {"cell_angstrom": [10.5, 10.5, 30.0], "elements": "Si O O O O O Si O O O O O Si Si O Si O O O Si O O O Si O Si Si Si O O Si Si O Si Si Si O O O Si Si O Si O O Si O O O O O Si O Si O O O O Si O Si O Si O O O O O O O O O O O O O O O Hf Hf O O O O O Hf Hf Hf Hf O O O O O O O Hf O Hf Hf O Hf O Hf Hf O O O O O Hf O O O O O O Hf O O O Hf O O Hf Hf O Hf O O Hf O Hf Hf O Hf O O O O O O Hf Hf O Ta O O O O O O Ta O O Ta O Hg Ta Hg O O O Hg O Hg", "tags": "1101111100111111100001001000011101100010000010000010101010100010111001111112221212212121112122112122222122211121121221121211111222122122111222111111111111111111111111", "positions_angstrom": [[0.65, 2.831, 11.289], [4.13, 4.948, 15.404], [5.498, 1.942, 8.023], [6.028, 9.857, 14.903], [7.38, 3.152, 15.0], [3.731, 7.886, 10.263], [2.585, 6.898, 9.648], [0.436, 2.186, 12.79], [8.62, 5.064, 6.923], [3.021, 6.167, 8.23], [2.251, 2.964, 11.143], [8.947, 4.121, 13.064], [5.172, 8.321, 10.905], [7.687, 4.43, 14.065], [3.439, 6.079, 13.118], [9.41, 5.083, 16.138], [9.491, 6.591, 12.24], [2.45, 4.68, 6.02], [6.457, 4.384, 8.252], [3.416, 8.642, 6.484], [3.221, 0.674, 7.663], [8.17, 5.815, 9.509], [1.993, 8.897, 7.28], [6.089, 3.212, 7.201], [8.337, 5.623, 15.035], [8.752, 9.887, 7.545], [2.376, 6.126, 6.715], [6.188, 8.374, 8.035], [5.011, 3.895, 6.197], [3.949, 1.369, 10.095], [3.858, 6.381, 14.666], [3.318, 1.769, 11.526], [9.232, 0.253, 6.246], [10.017, 5.075, 12.353], [2.017, 6.251, 12.404], [0.744, 7.982, 7.807], [3.233, 3.182, 8.016], [9.786, 8.64, 7.718], [1.172, 7.655, 9.342], [7.53, 5.58, 8.039], [8.826, 3.444, 6.824], [0.48, 1.343, 7.863], [0.002, 1.269, 6.304], [3.533, 9.895, 5.454], [2.25, 5.866, 10.852], [3.462, 3.5, 6.416], [7.404, 2.807, 6.353], [4.726, 8.61, 7.418], [8.807, 0.345, 8.865], [3.287, 2.171, 5.51], [2.492, 6.982, 15.321], [3.953, 1.818, 8.565], [8.606, 4.849, 17.517], [2.821, 0.724, 6.057], [5.19, 9.52, 12.074], [9.991, 2.781, 5.897], [4.498, 2.237, 12.504], [9.069, 2.975, 8.366], [1.07, 7.328, 15.991], [6.768, 6.92, 7.617], [9.789, 1.638, 8.924], [0.836, 6.633, 6.877], [1.105, 0.715, 13.142], [7.237, 9.408, 7.371], [2.404, 0.575, 12.17], [10.447, 1.737, 10.362], [0.986, 5.152, 13.139], [3.229, 7.18, 5.803], [1.272, 0.677, 5.543], [10.411, 4.238, 11.026], [6.441, 4.813, 13.125], [6.119, 8.64, 9.63], [9.99, 4.984, 21.025], [10.199, 10.096, 18.912], [10.176, 1.43, 20.88], [11.217, 4.944, 24.623], [3.16, 4.95, 24.662], [8.728, 3.202, 22.854], [3.824, 1.442, 18.946], [2.012, -0.306, 24.243], [10.112, 1.566, 17.146], [11.255, 3.193, 22.666], [3.162, 8.443, 24.662], [7.417, 8.939, 17.699], [5.962, 4.956, 24.604], [1.057, -0.339, 20.469], [4.593, 8.448, 23.128], [1.129, 3.018, 20.546], [3.374, 4.908, 19.318], [4.805, 8.459, 21.09], [5.964, 1.455, 24.606], [2.081, 8.38, 20.366], [11.254, 6.696, 22.666], [6.003, 6.7, 22.646], [2.041, 4.912, 20.802], [7.194, 5.26, 20.179], [9.845, 4.951, 23.15], [10.733, 5.987, 16.35], [9.845, 1.451, 23.15], [2.013, 6.696, 24.245], [8.73, 6.703, 22.855], [7.253, -0.296, 24.238], [5.962, 8.453, 24.602], [5.749, 10.029, 16.961], [2.014, 3.195, 24.245], [3.474, -0.304, 22.844], [6.002, 3.199, 22.649], [5.185, 1.48, 20.828], [1.296, 7.678, 12.614], [4.751, 4.953, 21.006], [7.255, 3.202, 24.237], [7.87, 2.963, 19.708], [4.478, 1.152, 17.134], [8.402, 4.953, 24.667], [2.426, 3.122, 18.89], [3.477, 3.199, 22.847], [11.218, 8.452, 24.622], [8.708, 8.671, 19.131], [7.898, 0.07, 19.901], [3.164, 1.445, 24.662], [2.27, 1.339, 20.721], [7.255, 6.703, 24.234], [4.306, 8.692, 16.965], [8.055, 8.511, 13.355], [3.121, 8.251, 18.461], [5.811, 6.785, 20.536], [2.398, -0.171, 18.682], [4.594, 1.448, 23.13], [8.405, 1.455, 24.672], [8.727, -0.295, 22.856], [6.089, 3.359, 20.496], [8.402, 8.454, 24.668], [4.593, 4.95, 23.13], [6.139, 10.011, 20.596], [3.474, 6.698, 22.843], [9.845, 8.454, 23.148], [7.241, 8.169, 20.403], [2.051, 6.381, 18.743], [9.615, 6.678, 19.174], [6.001, -0.299, 22.649], [11.222, 1.445, 24.618], [11.253, -0.308, 22.663], [11.321, 6.736, 20.455], [9.088, 1.429, 18.939], [8.907, 0.614, 14.744], [8.626, 1.886, 15.891], [10.118, 8.48, 21.006], [10.216, 3.342, 19.091], [9.948, 3.621, 15.613], [10.569, 10.017, 12.797], [5.874, 7.253, 11.891], [4.548, 6.684, 18.998], [8.906, 4.766, 19.409], [1.584, 0.926, 14.692], [1.384, 8.339, 17.198], [6.14, 8.622, 13.523], [7.562, 1.25, 17.342], [7.104, 5.375, 11.179], [9.987, 8.268, 13.191], [1.439, 3.169, 14.917], [10.524, 8.085, 14.957], [5.007, 10.096, 19.025], [4.902, 3.38, 18.968], [4.366, 3.528, 13.991], [5.143, 7.352, 14.562], [1.296, 0.12, 16.751]]}, "run_times": ["melt and quench of 2 cells with the learned potential PET-MAD, 64 runs (166 atoms): 2,967 to 5,848 s each on 4 vCPUs (AMD EPYC, Intel Xeon).", "r²SCAN relaxation, 120 runs (166 atoms): 178 to 1,209 s each on 16 vCPUs (AMD EPYC, Intel Xeon).", "HSE06 single point, 3 runs (166 atoms): 631 to 930 s each on 16 vCPUs (AMD EPYC, Intel Xeon)."]}